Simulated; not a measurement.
{"material": "TiNi on InGaAs₂(001)", "family": "metallic compounds on III–V and II–VI semiconductors", "design": {"semiconductor": "InGaAs2", "face": "(001)", "contact": "TiNi"}, "name": "TiNi on InGaAs₂(001)", "semiconductor": "InGaAs2", "semiconductor_face": "(001)", "contact": "TiNi", "contact_structure": "relaxed from COD 9010010", "contact_space_group": "P2_1/m", "spin": "none, so any magnetic order is left out", "terminating_element": null, "segregated_element": null, "method": "Periodic cells of alternating semiconductor and contact, each with two interfaces and its own orientation of the contact, which takes the strain. The learned potential PET-MAD chose each cell's endings and arrangement. Our DFT code then relaxed all but the semiconductor's middle in r²SCAN (PAW, 480 eV). A barrier joins r²SCAN's Fermi level to the bulk's HSE06 band edges through the electrostatic potential in that middle, with spin–orbit coupling in the valence edge. It and the interface energy are means of the cell's two interfaces. The interface energy is against the bulk semiconductor and the strained contact, whose strain energy is the learned potential's, at the chemical potentials given, which are in the middle of any range that is left free, and against the pure element for any added atoms. That with no reservoir has each cell at the potentials that favour it least, of those that the two crystals allow with the difference between the two mixed elements held as given. A relaxation has settled once its forces are under 0.12 eV/Å and the next step promises under 0.03 eV, or once they are under 0.35 eV/Å and two steps have gained under 0.03 eV.", "check_against_measurements": {"summary": "This method failed its comparison with measurements on such contacts. Against 47 published barriers of cleanly laid contacts on III–V crystals, nearly all pure metals and two on an antimony-covered face, it was 0.30 eV off (root mean square), and 0.19 eV too low on average. The difference between two contacts on one crystal was 0.22 eV off, which is worse than the 0.17 eV of predicting none, though the difference between two semiconductors under one metal did beat that. These compounds, the ordered alloys and interface energies are unchecked. So these values are this method's, and aren't known to be a real contact's.", "properties": {}}, "notes": ["arsenic's chemical potential is against its layers as r²SCAN relaxed them, which lie much further apart than in grey arsenic", "every interface is clean and at 0 K; the search lets the outer 3 to 4 Å of each crystal mix, which for a reactive metal can take up most or all of the contact, as that may be only 11 Å thick", "the search is short and can miss the lowest arrangement, and the barriers have no image lowering or band bending", "the k-mesh is shifted to leave out the zone's centre, so states at a band's very edge aren't sampled; a negative barrier means that the Fermi level lies in the band, and its size is rough", "VASP supplied the band edges' small steps from the k-mesh to the true extrema, and the spin–orbit shift", "the two mixed elements' chemical potentials differ as the energies of formation of InAs and GaAs do, or as nearly as the contact allows", "InGaAs₂ is an ordered crystal, which stands for the alloy with equal parts"], "caution": "Some of these results are doubtful; see the notes after them.", "electron_barrier_eV": -0.15, "hole_barrier_eV": 0.67, "hse06_band_gap_eV": 0.52, "interface_energy_J_per_m2": 0.24, "interface_energy_with_no_reservoir_J_per_m2": 0.71, "values_are": "means over the cells", "cells_without_a_result": 0, "barrier_standard_error_eV": 0.07, "barrier_standard_error_is": "from the 0.14 eV by which such a contact's cells usually scatter", "chemical_potentials_against_the_elements_eV": {"In": -0.36, "Ga": -0.49, "As": -0.36, "Ti": -0.41, "Ni": -0.41}, "cells": [{"contact_face": "(001)", "contact_strains_percent": [1.8, -2.1], "area_angstrom2": 103.5, "formula": "As55Ga24In24Ni37Ti53", "electron_barrier_eV": -0.06, "hole_barrier_eV": 0.57, "interface_energy_J_per_m2": 0.05, "rough_electron_barriers_at_the_semiconductors_upper_and_lower_faces_from_the_field_in_its_middle_eV": [-0.16, 0.05], "k_mesh": [4, 2, 1], "largest_force_eV_per_angstrom": 0.088, "relaxation_settled": true, "thickest_mixed_layer_angstrom": 1.4, "contact_atoms": 90, "contact_atoms_over_3.6_angstrom_from_the_semiconductors": 47, "structure_from_the_learned_potential": {"lattice_angstrom": [[8.308, 0.0, 0.0], [0.0, 12.462, 0.0], [-1.934, -0.759, 37.176]], "species": ["Ni", "Ni", "Ni", "Ni", "Ni", "Ni", "Ni", "Ni", "Ni", "Ti", "Ti", "Ti", "Ti", "Ti", "Ti", "Ti", "Ti", "Ti", "As", "Ti", "Ti", "Ti", "Ti", "Ti", "Ti", "Ti", "Ti", "As", "Ni", "As", "Ti", "As", "As", "As", "In", "In", "In", "In", "In", "In", "As", "As", "As", "As", "As", "As", "Ga", "Ga", "Ga", "Ga", "Ga", "Ga", "As", "As", "As", "As", "As", "As", "In", "In", "In", "In", "In", "In", "As", "As", "As", "As", "As", "As", "Ga", "Ga", "Ga", "Ga", "Ga", "Ga", "As", "As", "As", "As", "As", "As", "In", "In", "In", "In", "In", "In", "As", "As", "As", "As", "As", "As", "Ga", "Ga", "Ga", "Ga", "Ga", "Ga", "As", "As", "As", "As", "As", "As", "In", "In", "In", "In", "In", "In", "As", "As", "As", "As", "As", "As", "Ga", "Ga", "Ga", "Ga", "Ga", "Ga", "Ti", "As", "As", "As", "As", "As", "Ti", "Ti", "Ti", "Ti", "Ti", "Ti", "Ti", "As", "As", "Ti", "Ti", "Ti", "Ti", "Ti", "Ti", "Ti", "Ti", "Ti", "Ni", "Ni", "Ni", "Ni", "Ni", "Ni", "Ni", "Ni", "Ni", "Ni", "Ni", "Ni", "Ni", "Ni", "Ni", "Ni", "Ni", "Ni", "Ti", "Ti", "Ti", "Ti", "Ti", "Ti", "Ti", "Ti", "Ti", "Ti", "Ti", "Ti", "Ti", "Ti", "Ti", "Ti", "Ti", "Ti", "Ni", "Ni", "Ni", "Ni", "Ni", "Ni", "Ni", "Ni", "Ni"], "cartesian_positions_angstrom": [[3.246, 5.981, -15.525], [6.06, 10.206, -15.638], [1.484, 11.857, -15.577], [2.392, 8.582, -15.539], [5.181, 0.232, -15.516], [0.495, 1.834, -15.448], [7.836, 4.367, -15.12], [4.125, 3.56, -15.338], [6.93, 7.718, -15.271], [3.63, 10.822, -15.21], [0.381, 9.649, -15.07], [0.916, 6.658, -15.047], [6.251, 2.395, -15.037], [3.018, 1.279, -14.91], [7.523, 12.25, -14.836], [4.561, 8.153, -14.795], [1.819, 3.926, -14.672], [5.694, 5.432, -14.724], [7.916, 7.951, -13.066], [3.208, 5.976, -13.142], [6.608, 10.111, -13.235], [1.631, 11.343, -13.056], [5.189, 0.206, -13.009], [8.121, 5.424, -12.693], [4.118, 3.109, -12.816], [0.449, 1.959, -12.99], [2.151, 8.49, -12.849], [4.146, 10.041, -12.759], [6.702, 3.381, -12.915], [2.847, 0.893, -12.238], [5.456, 7.743, -12.303], [7.646, 12.161, -12.17], [5.469, 5.211, -12.05], [1.826, 4.129, -11.942], [6.323, 1.979, -10.728], [2.232, 6.84, -10.396], [1.953, 9.954, -10.33], [6.207, 9.821, -10.203], [2.165, 2.221, -9.971], [6.258, 6.76, -9.787], [8.196, 2.057, -8.768], [4.402, 2.11, -8.712], [4.073, 10.372, -8.733], [0.209, 6.257, -8.679], [8.281, 10.351, -8.633], [4.06, 6.245, -8.541], [-0.026, -0.02, -7.31], [8.329, 4.148, -7.342], [8.329, 8.321, -7.235], [4.157, 12.439, -7.352], [4.182, 4.142, -7.254], [4.12, 8.364, -7.246], [6.212, 0.0, -5.941], [6.275, 4.161, -5.934], [6.225, 8.308, -5.915], [2.076, 12.475, -5.964], [2.08, 4.129, -5.933], [2.073, 8.317, -5.88], [6.231, 10.385, -4.323], [6.231, 2.077, -4.323], [6.231, 6.231, -4.323], [2.077, 10.385, -4.323], [2.077, 2.077, -4.323], [2.077, 6.231, -4.323], [0.0, 10.385, -2.726], [8.308, 2.077, -2.726], [8.308, 6.231, -2.726], [4.154, 10.385, -2.726], [4.154, 2.077, -2.726], [4.154, 6.231, -2.726], [0.0, 0.0, -1.363], [8.308, 4.154, -1.363], [8.308, 8.308, -1.363], [4.154, 12.462, -1.363], [4.154, 4.154, -1.363], [4.154, 8.308, -1.363], [6.231, 0.0, 0.0], [6.231, 4.154, 0.0], [6.231, 8.308, 0.0], [2.077, 12.462, 0.0], [2.077, 4.154, 0.0], [2.077, 8.308, 0.0], [6.231, 10.385, 1.597], [6.231, 2.077, 1.597], [6.231, 6.231, 1.597], [2.077, 10.385, 1.597], [2.077, 2.077, 1.597], [2.077, 6.231, 1.597], [0.0, 10.385, 3.195], [8.308, 2.077, 3.195], [8.308, 6.231, 3.195], [4.154, 10.385, 3.195], [4.154, 2.077, 3.195], [4.154, 6.231, 3.195], [0.0, 0.0, 4.557], [8.308, 4.154, 4.557], [8.308, 8.308, 4.557], [4.154, 12.462, 4.557], [4.154, 4.154, 4.557], [4.154, 8.308, 4.557], [6.222, -0.066, 5.956], [6.23, 4.154, 5.936], [6.223, 8.373, 5.957], [2.094, 12.428, 5.95], [2.076, 4.141, 5.864], [2.077, 8.329, 5.952], [2.023, 6.188, 7.443], [6.177, 6.274, 7.479], [2.125, 2.1, 7.452], [6.219, 2.035, 7.477], [6.143, 10.384, 7.677], [2.177, 10.381, 7.617], [4.08, 6.183, 9.048], [8.334, 2.108, 9.011], [8.259, 6.221, 9.096], [4.171, 2.029, 9.132], [0.028, 10.346, 9.248], [4.143, 10.379, 9.455], [0.811, 0.132, 10.208], [3.398, 8.151, 10.37], [3.992, 4.112, 10.409], [8.29, 4.153, 10.453], [0.651, 8.065, 10.6], [3.61, 0.146, 10.725], [8.321, 10.424, 11.848], [5.953, 4.14, 12.179], [2.476, 2.726, 12.262], [4.5, 7.326, 12.542], [1.009, 5.675, 12.432], [7.33, 0.396, 12.4], [5.177, 11.506, 12.843], [1.634, 0.454, 12.682], [2.07, 7.939, 12.857], [4.868, 1.795, 12.848], [-0.015, 3.22, 12.984], [6.92, 6.436, 13.005], [3.501, 4.937, 13.019], [2.32, 10.52, 13.059], [6.62, 9.309, 13.273], [8.197, 11.077, 14.66], [5.833, 3.911, 14.911], [4.155, 9.362, 14.506], [0.126, 8.052, 15.069], [2.466, 2.67, 14.877], [3.167, 12.178, 14.982], [4.942, 6.749, 15.112], [1.191, 5.322, 14.964], [6.921, 1.156, 14.885], [7.213, 5.9, 15.482], [4.63, 1.724, 15.39], [8.238, 3.238, 15.483], [5.547, 11.5, 15.372], [3.576, 4.795, 15.54], [2.58, 7.346, 15.479], [0.957, 0.776, 15.394], [1.866, 9.796, 15.326], [6.316, 9.027, 15.578], [7.418, 12.244, 16.884], [3.684, 10.582, 16.856], [8.246, 9.713, 16.951], [6.417, 2.333, 17.059], [2.755, 1.359, 17.043], [5.413, 5.441, 17.165], [1.772, 3.958, 17.066], [4.483, 8.178, 17.017], [0.766, 6.492, 17.07], [4.931, 0.358, 17.511], [1.486, 11.608, 17.39], [5.974, 10.223, 17.668], [4.208, 3.29, 17.575], [0.445, 1.862, 17.665], [3.141, 6.041, 17.73], [7.592, 4.489, 17.647], [2.077, 8.68, 17.532], [6.86, 7.447, 17.578], [7.399, 12.288, 19.413], [3.507, 10.726, 19.437], [8.353, 9.508, 19.514], [6.214, 2.404, 19.678], [2.822, 1.21, 19.609], [5.512, 5.289, 19.788], [1.806, 3.904, 19.547], [4.584, 8.041, 19.56], [0.739, 6.538, 19.561], [5.056, 0.171, 20.06], [1.36, 11.731, 19.992], [6.012, 10.2, 20.095], [4.062, 3.38, 20.256], [0.415, 1.882, 20.211], [3.218, 6.006, 20.291], [7.734, 4.307, 20.237], [2.255, 8.489, 20.053], [6.84, 7.467, 20.111]]}, "structure_relaxed_in_r2scan": {"lattice_angstrom": [[8.308, 0.0, 0.0], [0.0, 12.462, 0.0], [-1.927, -0.76, 37.151]], "species": ["Ni", "Ni", "Ni", "Ni", "Ni", "Ni", "Ni", "Ni", "Ni", "Ti", "Ti", "Ti", "Ti", "Ti", "Ti", "Ti", "Ti", "Ti", "As", "Ti", "Ti", "Ti", "Ti", "Ti", "Ti", "Ti", "Ti", "As", "Ni", "As", "Ti", "As", "As", "As", "In", "In", "In", "In", "In", "In", "As", "As", "As", "As", "As", "As", "Ga", "Ga", "Ga", "Ga", "Ga", "Ga", "As", "As", "As", "As", "As", "As", "In", "In", "In", "In", "In", "In", "As", "As", "As", "As", "As", "As", "Ga", "Ga", "Ga", "Ga", "Ga", "Ga", "As", "As", "As", "As", "As", "As", "In", "In", "In", "In", "In", "In", "As", "As", "As", "As", "As", "As", "Ga", "Ga", "Ga", "Ga", "Ga", "Ga", "As", "As", "As", "As", "As", "As", "In", "In", "In", "In", "In", "In", "As", "As", "As", "As", "As", "As", "Ga", "Ga", "Ga", "Ga", "Ga", "Ga", "Ti", "As", "As", "As", "As", "As", "Ti", "Ti", "Ti", "Ti", "Ti", "Ti", "Ti", "As", "As", "Ti", "Ti", "Ti", "Ti", "Ti", "Ti", "Ti", "Ti", "Ti", "Ni", "Ni", "Ni", "Ni", "Ni", "Ni", "Ni", "Ni", "Ni", "Ni", "Ni", "Ni", "Ni", "Ni", "Ni", "Ni", "Ni", "Ni", "Ti", "Ti", "Ti", "Ti", "Ti", "Ti", "Ti", "Ti", "Ti", "Ti", "Ti", "Ti", "Ti", "Ti", "Ti", "Ti", "Ti", "Ti", "Ni", "Ni", "Ni", "Ni", "Ni", "Ni", "Ni", "Ni", "Ni"], "cartesian_positions_angstrom": [[3.241, 6.002, -15.507], [6.05, 10.217, -15.589], [1.483, 11.862, -15.6], [2.389, 8.526, -15.507], [5.181, 0.196, -15.547], [0.489, 1.824, -15.474], [7.826, 4.291, -15.101], [4.101, 3.591, -15.313], [6.917, 7.743, -15.238], [3.609, 10.826, -15.2], [0.409, 9.668, -15.07], [0.877, 6.629, -15.069], [6.207, 2.372, -15.034], [3.028, 1.274, -14.906], [7.538, 12.272, -14.835], [4.576, 8.163, -14.797], [1.799, 3.906, -14.672], [5.722, 5.432, -14.748], [7.937, 7.933, -13.069], [3.204, 5.976, -13.149], [6.639, 10.1, -13.224], [1.573, 11.337, -13.025], [5.199, 0.232, -13.048], [8.114, 5.416, -12.698], [4.124, 3.082, -12.831], [0.449, 1.946, -13.002], [2.171, 8.532, -12.856], [4.17, 10.045, -12.778], [6.713, 3.376, -12.914], [2.864, 0.846, -12.22], [5.474, 7.748, -12.292], [7.606, 12.177, -12.136], [5.466, 5.207, -12.096], [1.826, 4.123, -11.969], [6.334, 2.021, -10.708], [2.259, 6.866, -10.445], [1.915, 9.992, -10.346], [6.228, 9.817, -10.261], [2.153, 2.226, -10.005], [6.261, 6.745, -9.801], [8.201, 2.062, -8.737], [4.392, 2.114, -8.709], [4.077, 10.373, -8.746], [0.224, 6.242, -8.687], [8.256, 10.345, -8.623], [4.054, 6.247, -8.533], [-0.025, -0.028, -7.303], [8.335, 4.156, -7.336], [8.325, 8.306, -7.245], [4.165, 12.43, -7.364], [4.188, 4.146, -7.253], [4.12, 8.369, -7.256], [6.212, 0.002, -5.931], [6.277, 4.164, -5.924], [6.22, 8.305, -5.908], [2.082, 12.475, -5.961], [2.084, 4.128, -5.925], [2.071, 8.317, -5.876], [6.231, 10.385, -4.323], [6.231, 2.077, -4.323], [6.231, 6.231, -4.323], [2.077, 10.385, -4.323], [2.077, 2.077, -4.323], [2.077, 6.231, -4.323], [0.0, 10.385, -2.726], [8.308, 2.077, -2.726], [8.308, 6.231, -2.726], [4.154, 10.385, -2.726], [4.154, 2.077, -2.726], [4.154, 6.231, -2.726], [0.0, 0.0, -1.363], [8.308, 4.154, -1.363], [8.308, 8.308, -1.363], [4.154, 12.462, -1.363], [4.154, 4.154, -1.363], [4.154, 8.308, -1.363], [6.231, 0.0, 0.0], [6.231, 4.154, 0.0], [6.231, 8.308, 0.0], [2.077, 12.462, 0.0], [2.077, 4.154, 0.0], [2.077, 8.308, 0.0], [6.231, 10.385, 1.597], [6.231, 2.077, 1.597], [6.231, 6.231, 1.597], [2.077, 10.385, 1.597], [2.077, 2.077, 1.597], [2.077, 6.231, 1.597], [0.0, 10.385, 3.195], [8.308, 2.077, 3.195], [8.308, 6.231, 3.195], [4.154, 10.385, 3.195], [4.154, 2.077, 3.195], [4.154, 6.231, 3.195], [0.0, 0.0, 4.557], [8.308, 4.154, 4.557], [8.308, 8.308, 4.557], [4.154, 12.462, 4.557], [4.154, 4.154, 4.557], [4.154, 8.308, 4.557], [6.218, -0.053, 5.942], [6.232, 4.155, 5.931], [6.229, 8.378, 5.94], [2.098, 12.422, 5.941], [2.082, 4.143, 5.854], [2.071, 8.333, 5.942], [2.025, 6.186, 7.445], [6.219, 6.279, 7.476], [2.174, 2.099, 7.45], [6.219, 2.04, 7.493], [6.152, 10.395, 7.671], [2.175, 10.377, 7.627], [4.105, 6.248, 9.004], [8.375, 2.047, 8.966], [8.281, 6.172, 9.106], [4.189, 2.102, 9.161], [0.016, 10.344, 9.221], [4.149, 10.405, 9.431], [0.846, 0.082, 10.199], [3.407, 8.183, 10.364], [3.967, 4.225, 10.433], [8.329, 4.058, 10.452], [0.678, 8.04, 10.598], [3.599, 0.18, 10.728], [8.372, 10.416, 11.858], [5.937, 4.1, 12.23], [2.421, 2.718, 12.288], [4.477, 7.326, 12.551], [1.0, 5.72, 12.455], [7.292, 0.376, 12.434], [5.099, 11.528, 12.89], [1.573, 0.457, 12.7], [2.071, 7.953, 12.864], [4.8, 1.782, 12.823], [-0.023, 3.303, 13.0], [6.877, 6.427, 13.016], [3.493, 4.944, 13.021], [2.343, 10.529, 13.098], [6.633, 9.316, 13.247], [8.222, 11.068, 14.679], [5.783, 3.899, 14.911], [4.165, 9.329, 14.498], [0.102, 8.033, 15.082], [2.452, 2.673, 14.888], [3.153, 12.172, 14.986], [4.989, 6.756, 15.152], [1.196, 5.329, 14.982], [6.909, 1.154, 14.899], [7.217, 5.849, 15.487], [4.624, 1.71, 15.399], [8.221, 3.235, 15.495], [5.536, 11.5, 15.37], [3.56, 4.838, 15.551], [2.593, 7.348, 15.497], [0.936, 0.781, 15.41], [1.853, 9.752, 15.325], [6.33, 9.087, 15.578], [7.403, 12.242, 16.885], [3.666, 10.577, 16.873], [8.252, 9.735, 16.996], [6.406, 2.349, 17.061], [2.741, 1.374, 17.042], [5.426, 5.405, 17.169], [1.771, 3.965, 17.09], [4.498, 8.182, 17.041], [0.782, 6.474, 17.093], [4.921, 0.368, 17.489], [1.485, 11.617, 17.383], [5.955, 10.218, 17.649], [4.184, 3.279, 17.577], [0.436, 1.862, 17.637], [3.152, 6.036, 17.739], [7.624, 4.487, 17.653], [2.071, 8.677, 17.514], [6.87, 7.435, 17.577], [7.384, 12.282, 19.406], [3.501, 10.717, 19.417], [8.354, 9.523, 19.503], [6.213, 2.408, 19.679], [2.807, 1.206, 19.595], [5.527, 5.293, 19.758], [1.802, 3.894, 19.582], [4.583, 8.037, 19.58], [0.742, 6.541, 19.563], [5.047, 0.17, 20.027], [1.362, 11.737, 19.963], [5.999, 10.211, 20.076], [4.062, 3.377, 20.242], [0.422, 1.868, 20.18], [3.231, 6.016, 20.27], [7.739, 4.284, 20.228], [2.253, 8.478, 20.05], [6.84, 7.486, 20.083]]}}, {"contact_face": "(001)", "contact_strains_percent": [1.1, -1.5], "area_angstrom2": 69.0, "formula": "As37Ga17In16Ni37Ti43", "electron_barrier_eV": -0.15, "hole_barrier_eV": 0.67, "interface_energy_J_per_m2": 0.3, "rough_electron_barriers_at_the_semiconductors_upper_and_lower_faces_from_the_field_in_its_middle_eV": [-0.22, -0.08], "k_mesh": [4, 2, 1], "largest_force_eV_per_angstrom": 0.052, "relaxation_settled": true, "thickest_mixed_layer_angstrom": 0.3, "contact_atoms": 80, "contact_atoms_over_3.6_angstrom_from_the_semiconductors": 54, "structure_from_the_learned_potential": {"lattice_angstrom": [[4.154, 4.154, 0.0], [-8.308, 8.308, 0.0], [2.894, -2.318, 41.021]], "species": ["Ni", "Ni", "Ni", "Ni", "Ni", "Ni", "Ti", "Ti", "Ti", "Ti", "Ti", "Ti", "Ti", "Ti", "Ti", "Ti", "Ti", "Ti", "As", "As", "As", "As", "As", "Ga", "In", "In", "In", "In", "As", "As", "As", "As", "Ga", "Ga", "Ga", "Ga", "As", "As", "As", "As", "In", "In", "In", "In", "As", "As", "As", "As", "Ga", "Ga", "Ga", "Ga", "As", "As", "As", "As", "In", "In", "In", "In", "As", "As", "As", "As", "Ga", "Ga", "Ga", "Ga", "As", "As", "As", "As", "In", "In", "In", "In", "As", "As", "As", "As", "Ga", "Ga", "Ga", "As", "Ti", "Ga", "As", "Ni", "As", "As", "Ti", "Ti", "Ti", "Ti", "Ti", "Ti", "Ni", "Ni", "Ni", "Ni", "Ni", "Ni", "Ni", "Ni", "Ni", "Ni", "Ni", "Ni", "Ti", "Ti", "Ti", "Ti", "Ti", "Ti", "Ti", "Ti", "Ti", "Ti", "Ti", "Ti", "Ni", "Ni", "Ni", "Ni", "Ni", "Ni", "Ni", "Ni", "Ni", "Ni", "Ni", "Ni", "Ti", "Ti", "Ti", "Ti", "Ti", "Ti", "Ti", "Ti", "Ti", "Ti", "Ti", "Ti", "Ni", "Ni", "Ni", "Ni", "Ni", "Ni"], "cartesian_positions_angstrom": [[0.328, 2.078, -15.875], [-0.323, 6.964, -15.871], [-5.197, 7.641, -15.842], [-3.175, 9.657, -15.822], [-2.503, 4.776, -15.806], [2.386, 4.134, -15.812], [-0.041, 4.515, -15.348], [-2.754, 7.232, -15.286], [-2.058, 2.372, -15.253], [-5.573, 10.059, -15.223], [-7.637, 7.962, -15.26], [-4.914, 5.24, -15.226], [-0.292, 6.899, -13.418], [0.351, 2.078, -13.401], [-5.164, 7.607, -13.352], [-3.17, 9.773, -13.293], [-2.45, 4.897, -13.181], [2.431, 4.15, -13.145], [-0.014, 4.489, -12.731], [-2.71, 7.371, -12.606], [-2.045, 2.473, -12.514], [-5.569, 9.987, -12.485], [-7.592, 8.024, -12.527], [-4.888, 5.11, -12.431], [-2.191, 5.554, -10.35], [-2.08, 10.297, -10.317], [2.115, 2.746, -10.049], [2.067, 5.58, -10.024], [-0.118, 6.229, -8.748], [-4.092, 10.399, -8.651], [-4.154, 6.266, -8.697], [0.013, 2.11, -8.638], [-0.044, 8.326, -7.33], [-4.128, 8.305, -7.28], [0.078, 0.025, -7.264], [-0.049, 4.21, -7.273], [-2.072, 8.304, -5.923], [-6.186, 8.312, -5.908], [2.088, 4.157, -5.953], [-2.124, 4.151, -5.935], [-2.077, 6.231, -4.323], [-6.231, 6.231, -4.323], [2.077, 2.077, -4.323], [2.077, 6.231, -4.323], [0.0, 6.231, -2.726], [-4.154, 6.231, -2.726], [-4.154, 10.385, -2.726], [0.0, 2.077, -2.726], [0.0, 8.308, -1.363], [-4.154, 8.308, -1.363], [0.0, 0.0, -1.363], [0.0, 4.154, -1.363], [-2.077, 8.308, 0.0], [-6.231, 8.308, 0.0], [2.077, 4.154, 0.0], [-2.077, 4.154, 0.0], [-2.077, 6.231, 1.597], [-6.231, 6.231, 1.597], [2.077, 2.077, 1.597], [2.077, 6.231, 1.597], [0.0, 6.231, 3.195], [-4.154, 6.231, 3.195], [-4.154, 10.385, 3.195], [0.0, 2.077, 3.195], [0.0, 8.308, 4.557], [-4.154, 8.308, 4.557], [0.0, 0.0, 4.557], [0.0, 4.154, 4.557], [-2.086, 8.297, 6.001], [-6.192, 8.23, 5.959], [2.08, 4.173, 5.873], [-2.108, 4.222, 5.934], [-6.057, 10.396, 7.388], [1.974, 6.26, 7.413], [-2.228, 6.231, 7.639], [-6.134, 6.188, 7.655], [0.046, 2.158, 8.782], [-0.053, 6.172, 9.094], [-4.112, 10.357, 9.153], [-4.177, 5.931, 9.477], [0.11, 0.2, 10.085], [0.038, 4.062, 10.24], [-0.246, 7.96, 10.776], [2.162, 4.218, 11.466], [-4.482, 10.528, 11.675], [-4.228, 6.816, 11.805], [-6.46, 8.672, 11.955], [0.881, 6.215, 11.943], [-2.462, 8.711, 11.952], [-1.554, 3.704, 12.041], [-1.58, 6.063, 13.373], [1.244, 3.152, 13.676], [-6.421, 6.585, 13.648], [-1.132, 1.32, 13.61], [-3.629, 3.875, 13.699], [-4.454, 8.778, 13.836], [-3.997, 6.335, 14.181], [-6.962, 9.039, 14.229], [-4.664, 11.235, 14.251], [-1.964, 8.356, 14.269], [0.694, 5.572, 14.321], [-1.104, 3.717, 14.325], [2.236, 4.302, 15.759], [-2.538, 5.084, 15.727], [-5.501, 7.642, 15.782], [0.082, 2.154, 15.79], [-0.664, 6.965, 15.792], [-3.276, 9.845, 15.821], [-5.77, 10.16, 16.321], [-2.348, 2.632, 16.321], [-4.968, 5.236, 16.317], [-7.86, 8.1, 16.392], [-3.04, 7.436, 16.366], [-0.148, 4.584, 16.434], [-0.47, 7.141, 18.377], [2.297, 4.404, 18.361], [-3.206, 9.916, 18.364], [-2.536, 5.085, 18.338], [0.244, 2.29, 18.376], [-5.322, 7.853, 18.355], [-0.097, 4.732, 18.961], [-5.618, 10.305, 18.906], [-2.88, 7.515, 18.931], [-2.172, 2.69, 18.907], [-7.723, 8.198, 18.942], [-4.922, 5.442, 18.91], [-3.546, 4.072, 20.5], [-0.795, 1.293, 20.489], [-6.318, 6.817, 20.496], [-1.488, 6.125, 20.502], [1.303, 3.366, 20.518], [-4.246, 8.916, 20.493], [0.964, 5.821, 21.056], [-4.574, 11.356, 21.055], [-1.796, 8.573, 21.053], [-1.116, 3.731, 21.064], [-6.646, 9.269, 21.043], [-3.883, 6.511, 21.051], [-3.416, 4.255, 23.084], [-0.621, 1.47, 23.035], [-6.13, 6.961, 23.066], [-1.291, 6.287, 23.063], [1.454, 3.53, 23.094], [-4.098, 9.101, 23.055], [1.148, 6.007, 23.621], [-4.363, 11.55, 23.611], [-1.673, 8.713, 23.641], [-0.967, 3.881, 23.637], [-6.523, 9.404, 23.609], [-3.679, 6.705, 23.617]]}, "structure_relaxed_in_r2scan": {"lattice_angstrom": [[4.154, 4.154, 0.0], [-8.308, 8.308, 0.0], [2.861, -2.336, 41.021]], "species": ["Ni", "Ni", "Ni", "Ni", "Ni", "Ni", "Ti", "Ti", "Ti", "Ti", "Ti", "Ti", "Ti", "Ti", "Ti", "Ti", "Ti", "Ti", "As", "As", "As", "As", "As", "Ga", "In", "In", "In", "In", "As", "As", "As", "As", "Ga", "Ga", "Ga", "Ga", "As", "As", "As", "As", "In", "In", "In", "In", "As", "As", "As", "As", "Ga", "Ga", "Ga", "Ga", "As", "As", "As", "As", "In", "In", "In", "In", "As", "As", "As", "As", "Ga", "Ga", "Ga", "Ga", "As", "As", "As", "As", "In", "In", "In", "In", "As", "As", "As", "As", "Ga", "Ga", "Ga", "As", "Ti", "Ga", "As", "Ni", "As", "As", "Ti", "Ti", "Ti", "Ti", "Ti", "Ti", "Ni", "Ni", "Ni", "Ni", "Ni", "Ni", "Ni", "Ni", "Ni", "Ni", "Ni", "Ni", "Ti", "Ti", "Ti", "Ti", "Ti", "Ti", "Ti", "Ti", "Ti", "Ti", "Ti", "Ti", "Ni", "Ni", "Ni", "Ni", "Ni", "Ni", "Ni", "Ni", "Ni", "Ni", "Ni", "Ni", "Ti", "Ti", "Ti", "Ti", "Ti", "Ti", "Ti", "Ti", "Ti", "Ti", "Ti", "Ti", "Ni", "Ni", "Ni", "Ni", "Ni", "Ni"], "cartesian_positions_angstrom": [[0.338, 2.056, -15.883], [-0.317, 6.934, -15.849], [-5.184, 7.629, -15.807], [-3.151, 9.643, -15.839], [-2.477, 4.775, -15.784], [2.404, 4.118, -15.811], [-0.025, 4.483, -15.334], [-2.756, 7.226, -15.221], [-2.05, 2.351, -15.243], [-5.564, 10.026, -15.171], [-7.631, 7.935, -15.222], [-4.899, 5.221, -15.191], [-0.27, 6.822, -13.41], [0.356, 2.034, -13.416], [-5.153, 7.533, -13.273], [-3.229, 9.763, -13.335], [-2.469, 4.878, -13.131], [2.431, 4.102, -13.12], [-0.023, 4.432, -12.728], [-2.681, 7.368, -12.576], [-2.021, 2.428, -12.53], [-5.585, 9.925, -12.457], [-7.603, 8.006, -12.553], [-4.939, 5.028, -12.442], [-2.241, 5.515, -10.33], [-2.076, 10.378, -10.338], [2.107, 2.789, -10.093], [2.05, 5.607, -10.023], [-0.148, 6.238, -8.733], [-4.106, 10.401, -8.659], [-4.173, 6.276, -8.656], [0.023, 2.113, -8.643], [-0.046, 8.325, -7.325], [-4.134, 8.317, -7.279], [0.072, 0.022, -7.276], [-0.041, 4.209, -7.279], [-2.076, 8.309, -5.916], [-6.195, 8.318, -5.904], [2.088, 4.161, -5.944], [-2.117, 4.152, -5.929], [-2.077, 6.231, -4.323], [-6.231, 6.231, -4.323], [2.077, 2.077, -4.323], [2.077, 6.231, -4.323], [0.0, 6.231, -2.726], [-4.154, 6.231, -2.726], [-4.154, 10.385, -2.726], [0.0, 2.077, -2.726], [0.0, 8.308, -1.363], [-4.154, 8.308, -1.363], [0.0, 0.0, -1.363], [0.0, 4.154, -1.363], [-2.077, 8.308, 0.0], [-6.231, 8.308, 0.0], [2.077, 4.154, 0.0], [-2.077, 4.154, 0.0], [-2.077, 6.231, 1.597], [-6.231, 6.231, 1.597], [2.077, 2.077, 1.597], [2.077, 6.231, 1.597], [0.0, 6.231, 3.195], [-4.154, 6.231, 3.195], [-4.154, 10.385, 3.195], [0.0, 2.077, 3.195], [0.0, 8.308, 4.557], [-4.154, 8.308, 4.557], [0.0, 0.0, 4.557], [0.0, 4.154, 4.557], [-2.095, 8.328, 5.973], [-6.196, 8.236, 5.953], [2.082, 4.176, 5.861], [-2.11, 4.224, 5.9], [-6.06, 10.406, 7.399], [1.965, 6.268, 7.402], [-2.266, 6.244, 7.592], [-6.138, 6.198, 7.694], [0.032, 2.199, 8.771], [-0.096, 6.203, 9.009], [-4.132, 10.333, 9.165], [-4.152, 5.901, 9.489], [0.11, 0.205, 10.032], [0.021, 4.132, 10.226], [-0.229, 7.901, 10.799], [2.151, 4.268, 11.405], [-4.524, 10.658, 11.739], [-4.202, 6.824, 11.802], [-6.523, 8.827, 12.0], [0.916, 6.231, 12.059], [-2.443, 8.76, 11.952], [-1.457, 3.634, 12.086], [-1.51, 6.035, 13.434], [1.318, 3.087, 13.603], [-6.416, 6.615, 13.653], [-1.118, 1.337, 13.592], [-3.597, 3.873, 13.676], [-4.47, 8.821, 13.8], [-3.965, 6.336, 14.175], [-7.014, 8.99, 14.294], [-4.644, 11.266, 14.257], [-1.933, 8.347, 14.248], [0.735, 5.545, 14.378], [-1.059, 3.713, 14.38], [2.228, 4.261, 15.808], [-2.524, 5.083, 15.752], [-5.48, 7.646, 15.808], [0.134, 2.179, 15.824], [-0.645, 6.972, 15.802], [-3.258, 9.852, 15.796], [-5.748, 10.136, 16.327], [-2.302, 2.61, 16.334], [-4.964, 5.241, 16.317], [-7.869, 8.097, 16.422], [-3.02, 7.444, 16.351], [-0.146, 4.604, 16.466], [-0.449, 7.143, 18.367], [2.314, 4.401, 18.379], [-3.193, 9.92, 18.352], [-2.53, 5.104, 18.345], [0.264, 2.292, 18.385], [-5.303, 7.839, 18.363], [-0.091, 4.732, 18.966], [-5.606, 10.295, 18.902], [-2.861, 7.523, 18.923], [-2.156, 2.698, 18.903], [-7.712, 8.196, 18.953], [-4.922, 5.422, 18.909], [-3.528, 4.075, 20.515], [-0.769, 1.314, 20.509], [-6.301, 6.816, 20.507], [-1.465, 6.143, 20.511], [1.321, 3.366, 20.528], [-4.218, 8.926, 20.505], [0.984, 5.822, 21.067], [-4.56, 11.356, 21.077], [-1.784, 8.573, 21.069], [-1.104, 3.741, 21.074], [-6.627, 9.264, 21.064], [-3.867, 6.51, 21.064], [-3.41, 4.209, 23.095], [-0.641, 1.457, 23.066], [-6.158, 6.929, 23.074], [-1.315, 6.265, 23.073], [1.43, 3.503, 23.094], [-4.093, 9.055, 23.065], [1.116, 5.942, 23.626], [-4.403, 11.504, 23.617], [-1.686, 8.682, 23.646], [-0.98, 3.861, 23.66], [-6.541, 9.371, 23.617], [-3.712, 6.65, 23.63]]}}, {"contact_face": "(001)", "contact_strains_percent": [4.5, -4.7], "area_angstrom2": 69.0, "formula": "As32Ga14In16Ni27Ti36", "electron_barrier_eV": -0.12, "hole_barrier_eV": 0.64, "interface_energy_J_per_m2": 0.29, "rough_electron_barriers_at_the_semiconductors_upper_and_lower_faces_from_the_field_in_its_middle_eV": [0.07, -0.31], "depth_of_the_deepest_atom_whose_bonding_differs_from_the_bulks_angstrom": 4.2, "k_mesh": [4, 4, 1], "largest_force_eV_per_angstrom": 0.109, "relaxation_settled": true, "thickest_mixed_layer_angstrom": 2.4, "contact_atoms": 63, "contact_atoms_over_3.6_angstrom_from_the_semiconductors": 35, "structure_from_the_learned_potential": {"lattice_angstrom": [[8.308, 0.0, 0.0], [0.0, 8.308, 0.0], [-1.448, 3.586, 34.442]], "species": ["Ni", "Ni", "Ni", "Ni", "Ni", "Ni", "Ti", "Ti", "Ti", "Ti", "Ti", "Ti", "Ti", "Ni", "Ti", "Ni", "Ti", "Ti", "As", "As", "As", "As", "Ti", "Ti", "In", "Ni", "In", "In", "In", "As", "As", "As", "As", "Ga", "Ga", "Ga", "Ga", "As", "As", "As", "As", "In", "In", "In", "In", "As", "As", "As", "As", "Ga", "Ga", "Ga", "Ga", "As", "As", "As", "As", "In", "In", "In", "In", "As", "As", "As", "As", "Ga", "Ga", "Ga", "Ga", "As", "As", "As", "As", "In", "In", "In", "In", "Ga", "Ga", "As", "As", "As", "As", "Ti", "Ti", "Ti", "Ti", "Ti", "Ti", "Ti", "Ti", "Ti", "Ti", "Ti", "Ti", "Ni", "Ni", "Ni", "Ni", "Ni", "Ni", "Ni", "Ni", "Ni", "Ni", "Ni", "Ni", "Ti", "Ti", "Ti", "Ti", "Ti", "Ti", "Ti", "Ti", "Ti", "Ti", "Ti", "Ti", "Ni", "Ni", "Ni", "Ni", "Ni", "Ni"], "cartesian_positions_angstrom": [[5.566, 7.448, -15.358], [1.445, 4.609, -15.374], [5.591, 1.854, -15.306], [1.43, 1.767, -15.232], [1.42, 7.559, -15.144], [5.606, 4.671, -15.108], [3.43, 6.06, -14.9], [3.486, 3.23, -14.807], [7.765, 6.053, -14.787], [7.777, 3.225, -14.766], [7.484, 0.468, -14.571], [3.605, 0.545, -14.341], [5.414, 6.919, -13.018], [4.342, 4.639, -12.872], [5.795, 2.321, -12.819], [6.822, 4.927, -12.865], [1.719, 4.528, -12.869], [1.124, 1.072, -12.599], [2.76, 7.07, -12.538], [3.313, 2.498, -12.256], [8.103, 3.191, -12.16], [6.952, 8.55, -11.858], [0.08, 6.515, -11.736], [4.308, 0.548, -11.008], [5.743, 5.355, -10.489], [2.239, 2.189, -10.133], [1.961, 4.757, -10.012], [1.694, 8.053, -9.914], [6.332, 2.532, -9.894], [3.92, 6.259, -8.772], [8.053, 6.255, -8.926], [4.026, 1.978, -8.649], [0.312, 2.173, -8.697], [-0.064, 0.071, -7.33], [8.368, 4.205, -7.294], [4.092, -0.029, -7.221], [4.197, 4.163, -7.312], [6.203, 8.302, -5.942], [6.273, 4.167, -5.962], [1.998, -0.028, -5.918], [2.123, 4.177, -5.926], [6.231, 6.231, -4.323], [6.231, 2.077, -4.323], [2.077, 6.231, -4.323], [2.077, 2.077, -4.323], [0.0, 6.231, -2.726], [8.308, 2.077, -2.726], [4.154, 6.231, -2.726], [4.154, 2.077, -2.726], [0.0, 0.0, -1.363], [8.308, 4.154, -1.363], [4.154, 0.0, -1.363], [4.154, 4.154, -1.363], [6.231, 8.308, 0.0], [6.231, 4.154, 0.0], [2.077, 0.0, 0.0], [2.077, 4.154, 0.0], [6.231, 6.231, 1.597], [6.231, 2.077, 1.597], [2.077, 6.231, 1.597], [2.077, 2.077, 1.597], [0.0, 6.231, 3.195], [8.308, 2.077, 3.195], [4.154, 6.231, 3.195], [4.154, 2.077, 3.195], [0.0, 0.0, 4.557], [8.308, 4.154, 4.557], [4.154, 0.0, 4.557], [4.154, 4.154, 4.557], [6.231, 8.3, 5.936], [6.231, 4.152, 5.939], [2.076, -0.007, 5.935], [2.076, 4.15, 5.938], [6.227, 6.23, 7.572], [2.076, 6.229, 7.571], [2.068, 2.069, 7.55], [6.221, 2.069, 7.549], [4.143, 2.058, 9.427], [8.299, 2.057, 9.429], [8.297, 7.721, 9.768], [4.143, 4.708, 9.779], [4.143, 7.722, 9.774], [8.299, 4.71, 9.775], [6.22, 6.214, 10.39], [2.067, 6.214, 10.388], [2.066, 3.42, 10.498], [6.221, 0.698, 10.503], [6.223, 3.421, 10.489], [2.067, 0.698, 10.504], [4.144, 2.081, 12.247], [8.294, 2.081, 12.257], [8.301, 7.631, 12.434], [4.141, 4.84, 12.44], [4.14, 7.628, 12.441], [8.298, 4.838, 12.436], [6.218, 6.262, 12.962], [2.066, 6.252, 12.962], [6.219, 3.45, 12.98], [2.062, 3.45, 12.991], [6.219, 0.748, 12.988], [2.064, 0.764, 12.989], [8.295, 6.251, 14.539], [4.139, 6.232, 14.562], [8.294, 0.735, 14.54], [4.142, 0.754, 14.525], [8.292, 3.43, 14.53], [4.141, 3.435, 14.518], [6.201, 7.696, 15.09], [2.081, 7.699, 15.067], [6.216, 2.148, 15.13], [2.066, 2.157, 15.155], [6.233, 4.913, 15.066], [2.041, 4.913, 15.089], [8.305, 6.752, 17.025], [4.138, 6.793, 17.09], [8.293, 1.285, 17.068], [4.146, 1.241, 17.09], [8.266, 4.019, 17.07], [4.141, 4.036, 16.979], [6.216, 8.232, 17.591], [2.076, 8.206, 17.548], [6.21, 2.747, 17.616], [2.041, 2.82, 17.629], [6.213, 5.435, 17.599], [2.058, 5.401, 17.634]]}, "structure_relaxed_in_r2scan": {"lattice_angstrom": [[8.308, 0.0, 0.0], [0.0, 8.308, 0.0], [-1.452, 3.57, 34.474]], "species": ["Ni", "Ni", "Ni", "Ni", "Ni", "Ni", "Ti", "Ti", "Ti", "Ti", "Ti", "Ti", "Ti", "Ni", "Ti", "Ni", "Ti", "Ti", "As", "As", "As", "As", "Ti", "Ti", "In", "Ni", "In", "In", "In", "As", "As", "As", "As", "Ga", "Ga", "Ga", "Ga", "As", "As", "As", "As", "In", "In", "In", "In", "As", "As", "As", "As", "Ga", "Ga", "Ga", "Ga", "As", "As", "As", "As", "In", "In", "In", "In", "As", "As", "As", "As", "Ga", "Ga", "Ga", "Ga", "As", "As", "As", "As", "In", "In", "In", "In", "Ga", "Ga", "As", "As", "As", "As", "Ti", "Ti", "Ti", "Ti", "Ti", "Ti", "Ti", "Ti", "Ti", "Ti", "Ti", "Ti", "Ni", "Ni", "Ni", "Ni", "Ni", "Ni", "Ni", "Ni", "Ni", "Ni", "Ni", "Ni", "Ti", "Ti", "Ti", "Ti", "Ti", "Ti", "Ti", "Ti", "Ti", "Ti", "Ti", "Ti", "Ni", "Ni", "Ni", "Ni", "Ni", "Ni"], "cartesian_positions_angstrom": [[5.588, 7.378, -15.414], [1.451, 4.611, -15.403], [5.61, 1.886, -15.328], [1.436, 1.773, -15.227], [1.402, 7.571, -15.15], [5.588, 4.67, -15.186], [3.406, 6.066, -14.904], [3.502, 3.216, -14.819], [7.77, 6.045, -14.835], [7.782, 3.241, -14.754], [7.432, 0.468, -14.635], [3.649, 0.55, -14.331], [5.41, 6.91, -13.069], [4.359, 4.641, -12.902], [5.784, 2.334, -12.797], [6.817, 4.936, -12.959], [1.744, 4.504, -12.866], [1.112, 1.112, -12.634], [2.806, 7.073, -12.528], [3.305, 2.484, -12.282], [8.093, 3.244, -12.109], [6.938, 8.523, -11.874], [0.13, 6.534, -11.865], [4.307, 0.535, -11.036], [5.761, 5.402, -10.553], [2.192, 2.167, -10.116], [1.998, 4.769, -10.051], [1.693, 8.031, -9.951], [6.281, 2.557, -9.901], [3.972, 6.251, -8.743], [8.068, 6.253, -8.903], [3.974, 1.98, -8.653], [0.257, 2.153, -8.692], [-0.086, 0.06, -7.33], [8.395, 4.183, -7.288], [4.081, -0.019, -7.221], [4.213, 4.158, -7.308], [6.188, 8.305, -5.928], [6.29, 4.168, -5.944], [1.984, -0.025, -5.912], [2.14, 4.166, -5.913], [6.231, 6.231, -4.323], [6.231, 2.077, -4.323], [2.077, 6.231, -4.323], [2.077, 2.077, -4.323], [0.0, 6.231, -2.726], [8.308, 2.077, -2.726], [4.154, 6.231, -2.726], [4.154, 2.077, -2.726], [0.0, 0.0, -1.363], [8.308, 4.154, -1.363], [4.154, 0.0, -1.363], [4.154, 4.154, -1.363], [6.231, 8.308, 0.0], [6.231, 4.154, 0.0], [2.077, 0.0, 0.0], [2.077, 4.154, 0.0], [6.231, 6.231, 1.597], [6.231, 2.077, 1.597], [2.077, 6.231, 1.597], [2.077, 2.077, 1.597], [0.0, 6.231, 3.195], [8.308, 2.077, 3.195], [4.154, 6.231, 3.195], [4.154, 2.077, 3.195], [0.0, 0.0, 4.557], [8.308, 4.154, 4.557], [4.154, 0.0, 4.557], [4.154, 4.154, 4.557], [6.23, 8.302, 5.928], [6.231, 4.156, 5.928], [2.076, -0.006, 5.928], [2.076, 4.155, 5.928], [6.22, 6.229, 7.595], [2.074, 6.229, 7.592], [2.07, 2.074, 7.557], [6.22, 2.074, 7.557], [4.142, 2.071, 9.385], [8.299, 2.071, 9.384], [8.296, 7.726, 9.827], [4.141, 4.718, 9.846], [4.143, 7.731, 9.838], [8.299, 4.725, 9.836], [6.218, 6.224, 10.376], [2.066, 6.224, 10.371], [2.062, 3.42, 10.501], [6.224, 0.717, 10.492], [6.224, 3.423, 10.487], [2.062, 0.715, 10.494], [4.144, 2.087, 12.259], [8.294, 2.091, 12.282], [8.299, 7.623, 12.452], [4.138, 4.859, 12.472], [4.141, 7.62, 12.462], [8.299, 4.857, 12.459], [6.218, 6.255, 12.981], [2.067, 6.251, 12.979], [6.22, 3.471, 12.971], [2.062, 3.469, 12.986], [6.22, 0.732, 12.967], [2.065, 0.74, 12.968], [8.3, 6.263, 14.551], [4.141, 6.236, 14.564], [8.297, 0.735, 14.531], [4.144, 0.747, 14.526], [8.292, 3.46, 14.546], [4.147, 3.455, 14.532], [6.214, 7.689, 15.084], [2.078, 7.693, 15.068], [6.217, 2.143, 15.068], [2.068, 2.15, 15.088], [6.238, 4.911, 15.085], [2.043, 4.911, 15.11], [8.314, 6.754, 17.057], [4.144, 6.79, 17.091], [8.296, 1.267, 17.035], [4.142, 1.22, 17.049], [8.269, 4.008, 17.123], [4.146, 4.029, 17.015], [6.212, 8.208, 17.604], [2.084, 8.199, 17.573], [6.227, 2.717, 17.593], [2.033, 2.774, 17.602], [6.217, 5.437, 17.614], [2.066, 5.383, 17.64]]}}, {"contact_face": "(010)", "contact_strains_percent": [1.1, -5.9], "area_angstrom2": 51.8, "formula": "As27Ga12In12Ni30Ti31", "electron_barrier_eV": -0.26, "hole_barrier_eV": 0.78, "interface_energy_J_per_m2": 0.3, "depth_of_the_deepest_atom_whose_bonding_differs_from_the_bulks_angstrom": 4.4, "k_mesh": [6, 4, 1], "largest_force_eV_per_angstrom": 0.095, "relaxation_settled": true, "thickest_mixed_layer_angstrom": 2.8, "contact_atoms": 61, "contact_atoms_over_3.6_angstrom_from_the_semiconductors": 32, "structure_from_the_learned_potential": {"lattice_angstrom": [[4.154, 4.154, 0.0], [-8.308, 4.154, 0.0], [-2.206, 2.144, 39.421]], "species": ["Ti", "Ti", "Ni", "Ti", "Ni", "Ni", "Ti", "Ni", "As", "Ti", "Ni", "Ni", "As", "Ti", "Ti", "Ni", "As", "Ti", "In", "In", "In", "As", "As", "As", "Ga", "Ga", "Ga", "As", "As", "As", "In", "In", "In", "As", "As", "As", "Ga", "Ga", "Ga", "As", "As", "As", "In", "In", "In", "As", "As", "As", "Ga", "Ga", "Ga", "As", "As", "As", "In", "In", "In", "As", "As", "As", "Ni", "Ga", "Ga", "Ga", "Ti", "Ti", "As", "Ni", "As", "Ni", "Ti", "As", "Ni", "Ni", "Ni", "Ti", "Ti", "Ni", "Ti", "Ti", "Ti", "Ti", "Ti", "Ti", "Ni", "Ni", "Ni", "Ni", "Ni", "Ni", "Ni", "Ni", "Ti", "Ti", "Ti", "Ti", "Ti", "Ti", "Ti", "Ti", "Ni", "Ni", "Ni", "Ni", "Ni", "Ni", "Ni", "Ni", "Ti", "Ti", "Ti", "Ti"], "cartesian_positions_angstrom": [[-0.565, 6.371, -15.029], [1.067, 1.899, -14.909], [0.883, 4.384, -14.943], [-2.753, 4.437, -14.726], [-1.576, 2.254, -14.946], [-5.243, 4.621, -14.819], [3.251, 4.016, -14.633], [-2.989, 6.95, -14.731], [-0.632, 3.986, -13.218], [-2.799, 1.523, -12.825], [-1.727, 6.009, -12.782], [1.62, 2.96, -12.734], [-4.281, 3.594, -12.734], [-4.469, 6.081, -12.698], [-6.869, 4.193, -12.616], [-0.408, 1.771, -12.748], [3.064, 4.173, -11.435], [0.318, 4.245, -10.627], [-2.264, 6.166, -10.31], [-2.227, 2.835, -10.355], [-6.336, 5.584, -10.232], [-0.065, 6.161, -8.71], [-0.068, 2.23, -8.733], [-4.253, 6.188, -8.643], [-4.143, 4.162, -7.262], [-0.01, 0.016, -7.344], [0.047, 4.163, -7.227], [-6.246, 4.148, -5.951], [2.116, 4.174, -5.918], [-2.063, 4.14, -5.924], [-2.077, 6.231, -4.323], [2.077, 2.077, -4.323], [-2.077, 2.077, -4.323], [0.0, 6.231, -2.726], [-4.154, 6.231, -2.726], [0.0, 2.077, -2.726], [-4.154, 4.154, -1.363], [0.0, 0.0, -1.363], [0.0, 4.154, -1.363], [-6.231, 4.154, 0.0], [2.077, 4.154, 0.0], [-2.077, 4.154, 0.0], [-2.077, 6.231, 1.597], [2.077, 2.077, 1.597], [-2.077, 2.077, 1.597], [0.0, 6.231, 3.195], [-4.154, 6.231, 3.195], [0.0, 2.077, 3.195], [-4.154, 4.154, 4.557], [0.0, 0.0, 4.557], [0.0, 4.154, 4.557], [-6.235, 4.072, 5.947], [2.096, 4.155, 5.943], [-2.088, 4.154, 5.927], [-6.12, 6.176, 7.447], [-2.032, 2.094, 7.522], [-2.061, 6.163, 7.604], [0.124, 2.58, 9.118], [0.045, 6.126, 9.229], [-4.192, 6.33, 9.262], [-6.314, 5.578, 10.218], [-0.043, 0.224, 10.273], [-4.629, 3.83, 10.761], [-1.724, 2.299, 10.891], [-0.01, 4.476, 11.242], [-4.467, 6.128, 12.021], [-1.832, 6.098, 12.178], [-2.713, 4.018, 12.273], [1.34, 2.595, 12.258], [2.827, 4.435, 12.271], [-6.948, 4.246, 12.526], [-2.894, 1.833, 13.092], [-0.591, 5.044, 14.142], [-5.837, 5.801, 14.296], [-4.322, 7.79, 14.344], [-4.733, 3.546, 14.07], [-0.384, 1.988, 14.153], [-2.327, 3.442, 14.63], [-2.945, 5.823, 14.55], [1.627, 3.969, 14.607], [-6.855, 4.304, 16.133], [-3.123, 1.959, 16.384], [-4.915, 6.519, 16.545], [-1.019, 3.987, 16.495], [-1.349, 6.45, 16.317], [3.197, 4.941, 16.379], [-3.809, 4.324, 16.408], [0.944, 2.495, 16.373], [-6.357, 5.722, 18.466], [-2.573, 3.224, 18.435], [-3.961, 7.928, 18.412], [-0.361, 5.43, 18.444], [-5.005, 3.716, 18.487], [-0.455, 1.982, 18.537], [-2.812, 5.72, 18.346], [1.687, 4.043, 18.362], [-7.013, 4.429, 20.582], [-3.161, 1.92, 20.478], [-4.864, 6.437, 20.383], [-1.076, 4.04, 20.502], [-1.597, 6.421, 20.453], [3.011, 4.694, 20.487], [-3.503, 4.403, 20.453], [1.057, 2.849, 20.516], [-6.124, 5.889, 22.544], [-2.519, 3.248, 22.541], [-4.3, 7.815, 22.574], [-0.398, 5.427, 22.51], [-4.899, 3.711, 22.408], [-0.412, 1.976, 22.5], [-2.879, 5.81, 22.513], [1.604, 4.115, 22.677]]}, "structure_relaxed_in_r2scan": {"lattice_angstrom": [[4.154, 4.154, 0.0], [-8.308, 4.154, 0.0], [-2.224, 2.253, 39.428]], "species": ["Ti", "Ti", "Ni", "Ti", "Ni", "Ni", "Ti", "Ni", "As", "Ti", "Ni", "Ni", "As", "Ti", "Ti", "Ni", "As", "Ti", "In", "In", "In", "As", "As", "As", "Ga", "Ga", "Ga", "As", "As", "As", "In", "In", "In", "As", "As", "As", "Ga", "Ga", "Ga", "As", "As", "As", "In", "In", "In", "As", "As", "As", "Ga", "Ga", "Ga", "As", "As", "As", "In", "In", "In", "As", "As", "As", "Ni", "Ga", "Ga", "Ga", "Ti", "Ti", "As", "Ni", "As", "Ni", "Ti", "As", "Ni", "Ni", "Ni", "Ti", "Ti", "Ni", "Ti", "Ti", "Ti", "Ti", "Ti", "Ti", "Ni", "Ni", "Ni", "Ni", "Ni", "Ni", "Ni", "Ni", "Ti", "Ti", "Ti", "Ti", "Ti", "Ti", "Ti", "Ti", "Ni", "Ni", "Ni", "Ni", "Ni", "Ni", "Ni", "Ni", "Ti", "Ti", "Ti", "Ti"], "cartesian_positions_angstrom": [[-0.507, 6.388, -15.1], [1.051, 1.812, -14.985], [0.725, 4.259, -14.883], [-2.568, 4.378, -14.63], [-1.795, 2.127, -15.109], [-5.163, 4.609, -14.855], [3.183, 3.985, -14.662], [-2.954, 6.992, -14.79], [-0.628, 3.993, -12.884], [-2.835, 1.505, -12.837], [-1.742, 6.056, -12.816], [1.612, 2.894, -12.782], [-4.253, 3.597, -12.728], [-4.454, 6.062, -12.838], [-6.862, 4.2, -12.665], [-0.445, 1.733, -12.971], [3.095, 4.152, -11.554], [0.322, 4.35, -10.47], [-2.248, 6.35, -10.335], [-2.212, 2.848, -10.348], [-6.3, 5.607, -10.292], [-0.082, 6.197, -8.627], [-0.037, 2.21, -8.719], [-4.256, 6.203, -8.658], [-4.14, 4.198, -7.26], [-0.013, 0.01, -7.354], [0.041, 4.154, -7.211], [-6.248, 4.151, -5.945], [2.119, 4.173, -5.907], [-2.07, 4.145, -5.908], [-2.077, 6.231, -4.323], [2.077, 2.077, -4.323], [-2.077, 2.077, -4.323], [0.0, 6.231, -2.726], [-4.154, 6.231, -2.726], [0.0, 2.077, -2.726], [-4.154, 4.154, -1.363], [0.0, 0.0, -1.363], [0.0, 4.154, -1.363], [-6.231, 4.154, 0.0], [2.077, 4.154, 0.0], [-2.077, 4.154, 0.0], [-2.077, 6.231, 1.597], [2.077, 2.077, 1.597], [-2.077, 2.077, 1.597], [0.0, 6.231, 3.195], [-4.154, 6.231, 3.195], [0.0, 2.077, 3.195], [-4.154, 4.154, 4.557], [0.0, 0.0, 4.557], [0.0, 4.154, 4.557], [-6.234, 4.067, 5.93], [2.088, 4.166, 5.925], [-2.087, 4.146, 5.919], [-6.136, 6.181, 7.436], [-2.021, 2.088, 7.55], [-2.056, 6.158, 7.608], [0.128, 2.562, 9.119], [0.043, 6.15, 9.216], [-4.195, 6.361, 9.192], [-6.265, 5.55, 10.227], [0.001, 0.197, 10.255], [-4.585, 3.832, 10.758], [-1.538, 2.323, 11.047], [-0.04, 4.497, 11.247], [-4.48, 6.145, 11.994], [-1.867, 6.11, 12.186], [-2.724, 4.031, 12.299], [1.341, 2.634, 12.268], [2.838, 4.43, 12.266], [-6.923, 4.267, 12.529], [-2.948, 1.803, 13.077], [-0.625, 4.958, 14.083], [-5.815, 5.762, 14.312], [-4.295, 7.769, 14.33], [-4.757, 3.503, 14.08], [-0.426, 2.021, 14.098], [-2.391, 3.419, 14.627], [-2.946, 5.786, 14.613], [1.65, 3.962, 14.625], [-6.852, 4.299, 16.131], [-3.076, 1.927, 16.389], [-4.923, 6.529, 16.566], [-1.037, 3.971, 16.471], [-1.307, 6.437, 16.289], [3.239, 4.955, 16.368], [-3.912, 4.281, 16.398], [0.932, 2.492, 16.35], [-6.397, 5.74, 18.467], [-2.617, 3.19, 18.398], [-3.93, 7.96, 18.39], [-0.374, 5.415, 18.434], [-5.044, 3.705, 18.533], [-0.489, 1.999, 18.545], [-2.829, 5.702, 18.261], [1.696, 4.052, 18.337], [-7.015, 4.494, 20.599], [-3.182, 1.896, 20.454], [-4.823, 6.447, 20.304], [-1.07, 4.03, 20.475], [-1.695, 6.366, 20.418], [3.024, 4.683, 20.47], [-3.489, 4.4, 20.408], [1.115, 2.911, 20.555], [-5.944, 5.97, 22.568], [-2.576, 3.22, 22.515], [-4.267, 7.873, 22.587], [-0.439, 5.452, 22.518], [-4.988, 3.665, 22.288], [-0.368, 2.04, 22.453], [-2.968, 5.787, 22.498], [1.651, 4.174, 22.698]]}}], "notes_on_the_results": {"notes": ["in cells 1, 2 and 4 the two interfaces together are rich in the semiconductor's anions, as the search could choose among a face's endings and add atoms; a real contact with fewer to draw on could have another barrier", "at electron barriers under 0.17 eV the Fermi level is inside r²SCAN's own conduction band, whose electrons may hold the barrier up", "in 2 of its 4 cells the two crystals have mixed, so the interface isn't abrupt: the barrier there is that of the mixed layer found, and not of the contact's own crystal and face, and the interface energy includes the heat of that reaction, as far as this thin cell and short search let it go", "the search could add or remove atoms at the chemical potentials given, as if from a reservoir, and the interface energy includes what that gained; had the two crystals been their only source, with pure elements left over or the alloy's proportions shifted, the same cells would give 0.71 J/m², or less if those elements reacted in turn", "along (001) this ordered alloy is a stack of pure planes, and the search tried only three of each face's four endings, so which parent compound's layer meets the contact, and a surplus of up to a plane, may come from that limit or from only a slight preference", "the calculated gap is 0.2 to 0.4 eV narrower than the measured one"]}, "run_times": ["structure search with the learned potential PET-MAD, 6 runs (112 to 193 atoms): 392 to 1,182 s each on 16 vCPUs (AMD EPYC, Intel Xeon).", "r²SCAN relaxation in our DFT code (193 atoms): 541 s on 60 vCPUs (AMD EPYC).", "r²SCAN single point in our DFT code (193 atoms): 793 s on 60 vCPUs (AMD EPYC).", "r²SCAN relaxation in our DFT code, 3 runs (112 to 150 atoms): 122 to 384 s each on 16 vCPUs (AMD EPYC, Intel Xeon).", "r²SCAN single point in our DFT code, 3 runs (112 to 150 atoms): 146 to 259 s each on 16 vCPUs (AMD EPYC)."]}